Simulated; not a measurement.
{"formula": "AgFeO2", "space_group": "R-3m", "property": "Bader charges", "method": {"name": "r²SCAN+U (U = 2.5 eV on Fe), with Bader's analysis of the density", "program": "our DFT code", "known_error": "In our tests on over 100 crystals, our DFT code's and VASP's mean charges of an element differed by 0.01 e in the median, and by about 0.3 e at most, in perchlorates, where our DFT code's match a calculation with all the electrons."}, "notes": ["A Bader charge is not an oxidation state: in a salt it's usually smaller, and in an alloy it also counts how the atoms share the space.", "Our own script averages the atoms' charges, and gives any maximum of the density on a bond between two like atoms of a non-metal or metalloid to those atoms.", "The remaining notes are on the crystal's structure and ground state.", "In our tests on oxides, the gap in r²SCAN with a U missed measured ones by 0.5 eV on average, and was about as often too wide as too narrow.", "r²SCAN+U can choose the wrong magnetic order, or give one to a crystal that really has none."], "caution": "The crystal's structure or ground state is in some doubt; see the notes after the results.", "values": {"mean_charges_e": {"Ag": 0.53, "Fe": 1.92, "O": -1.23}, "mean_basin_volumes_Å3": {"Ag": 18.4, "Fe": 7.6, "O": 12.0}}, "structure": {"cell": {"a": 3.043, "c": 18.672}, "sites": [["Ag", "3a", 0, 0, 0], ["Fe", "3b", 0, 0, 0.5], ["O", "6c", 0, 0, 0.1118]], "relaxed_in": "r²SCAN+U (U = 2.5 eV on Fe)", "starting_structure": "a measured one from the Crystallography Open Database"}, "ground_state": {"method": "r²SCAN+U", "program": "our DFT code", "energy_above_hull_meV_per_atom": 0, "magnetic_order": "antiferromagnetic"}, "notes_on_the_results": {"notes": ["The remaining notes are on the crystal's structure and ground state.", "In its magnetic order, a distortion strains the crystal by up to 0.2%, which is averaged out in the structure that is given."]}, "run_times": {"this_property": ["Our DFT code, r²SCAN+U single point with Bader charges (16 atoms, 256 k-points, spin-polarised): 24 s on 16 vCPUs (AMD EPYC)."]}}